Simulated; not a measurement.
{"formula": "C8H9BrO2", "space_group": "Pnma", "property": "electric field gradients and quadrupole couplings", "method": {"name": "r²SCAN+rVV10", "program": "dft", "known_error": "In our tests on 74 crystals, 83 quadrupole couplings of various elements lay typically 10% from the measured ones, and within 25% four times in five, though small ones can be far off."}, "notes": ["The gradients are for atoms at rest. Vzz is the tensor's principal value of largest size. A coupling is the size of eQVzz/h, for the isotope's tabulated quadrupole moment Q (Stone, IAEA, INDC(NDS)-0833, 2021). A site's number counts its element's sites in the structure's order.", "Our tests had no ²H. Where water or a CH₃, NH₃ or NH₄ group turns, a measured coupling is an average, and can be far smaller.", "The remaining notes are on the crystal's structure and ground state.", "In a crystal of molecules, the gap in r²SCAN+rVV10 was typically 35 to 45% narrower than by G₀W₀ in our tests."], "structure": {"cell": {"a": 11.79, "b": 13.254, "c": 4.992}, "sites": [["C", "4c", 0.0651, 0.25, 0.1134], ["C", "4c", 0.4041, 0.25, 0.7915], ["C", "8d", 0.0266, 0.1583, 0.0181], ["C", "8d", 0.0545, 0.6596, 0.1862], ["C", "8d", 0.1704, 0.5615, 0.4796], ["H", "4c", 0.3435, 0.25, 0.954], ["H", "8d", 0.056, 0.0867, 0.0958], ["H", "8d", 0.1373, 0.5944, 0.6643], ["H", "8d", 0.1865, 0.0186, 0.5084], ["H", "8d", 0.249, 0.5998, 0.4225], ["O", "8d", 0.0885, 0.5672, 0.2701], ["Br", "4c", 0.1784, 0.25, 0.3869]], "relaxed_in": "r²SCAN+rVV10", "starting_structure": "a measured one from the Crystallography Open Database"}, "values": {"sites": {"C1": {"Vzz_1e21_V_per_m2": -3.62, "asymmetry": 0.57}, "C2": {"Vzz_1e21_V_per_m2": 0.9, "asymmetry": 0.51}, "C3": {"Vzz_1e21_V_per_m2": 1.16, "asymmetry": 0.47}, "C4": {"Vzz_1e21_V_per_m2": -3.5, "asymmetry": 0.06}, "C5": {"Vzz_1e21_V_per_m2": 4.6, "asymmetry": 0.06}, "H1": {"Vzz_1e21_V_per_m2": 2.89, "asymmetry": 0.12, "isotope": "2H", "quadrupole_coupling_size_MHz": 0.2, "highest_NQR_line_MHz": 0.156}, "H2": {"Vzz_1e21_V_per_m2": 2.81, "asymmetry": 0.09, "isotope": "2H", "quadrupole_coupling_size_MHz": 0.194, "highest_NQR_line_MHz": 0.15}, "H3": {"Vzz_1e21_V_per_m2": 2.67, "asymmetry": 0.08, "isotope": "2H", "quadrupole_coupling_size_MHz": 0.185, "highest_NQR_line_MHz": 0.142}, "H4": {"Vzz_1e21_V_per_m2": 2.75, "asymmetry": 0.1, "isotope": "2H", "quadrupole_coupling_size_MHz": 0.19, "highest_NQR_line_MHz": 0.147}, "H5": {"Vzz_1e21_V_per_m2": 2.66, "asymmetry": 0.08, "isotope": "2H", "quadrupole_coupling_size_MHz": 0.184, "highest_NQR_line_MHz": 0.142}, "O": {"Vzz_1e21_V_per_m2": 17.4, "asymmetry": 0.67, "isotope": "17O", "quadrupole_coupling_size_MHz": 10.8, "highest_NQR_line_MHz": 3.0}, "Br": {"Vzz_1e21_V_per_m2": 73.1, "asymmetry": 0.05, "Vzz_axis": "towards a neighbouring C", "isotope": "79Br", "quadrupole_coupling_size_MHz": 545, "highest_NQR_line_MHz": 273}}}, "ground_state": {"method": "r²SCAN+rVV10", "program": "dft", "energy_above_hull_meV_per_atom": 241, "magnetic_order": "none"}, "notes_on_the_results": {"notes": ["Among the atoms of Br, Vzz lies along 2 different directions.", "By Löwdin's projections, Br's p orbital along the axis of Vzz holds 1.21 electrons, and the two across it 1.94 each on average. These counts move charge from anions to cations, so they compare only between sites with like neighbours, and to about 0.03 electron. In our tests such counts followed large changes of a gradient, but not always those of about 10%."]}, "run_times": {"this_property": ["r²SCAN+rVV10 single point with electric field gradients (80 atoms, 60 k-points): 26 s on 16 vCPUs (Intel Xeon).", "r²SCAN+rVV10 single point (80 atoms, 60 k-points): 95 s on 16 vCPUs (Intel Xeon).", "Together these used 32 vCPU-minutes."]}}